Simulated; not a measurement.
{"formula": "Hf15In4Al", "space_group": "P4/mmm", "property": "orbital make-up of the electronic states", "method": {"name": "r²SCAN, with Löwdin's projections of the states", "program": "our DFT code", "known_error": "In our tests on 61 crystals, our DFT code and VASP agreed within 0.05 eV on a centre and 1 point on a share nine times in ten, but another choice of orbitals often changes a share by 10 to 60% of itself, and typically moves a centre by 0.1 eV, or by 0.3 for an early metal's d and 0.7 for a metal's p."}, "notes": ["Our DFT code projects the states on free atoms' orbitals, made orthogonal by Löwdin's method, and our own script averages over energy, so counts and shares are approximate.", "A shell's centre is the mean energy of the middle 80% of its filled states, over all its element's atoms, and its marks are the means around their 10% and 90% points. Its count includes its share of the bonds, so a formally empty shell has one too.", "Energies are from the Fermi level, and states are counted down to −17 eV. A shell may have gaps between its marks, so its centre is a mean and needn't be a level. Weight in a distant band can pull a mark far out, and the centre too.", "Densities of states are of both spins, and are converged to about 5%, except beside narrow peaks and in dips. Those at the Fermi level are averaged over about 0.1 eV, so beside a steep edge they take in its tail.", "The rest of the states lies in shells that aren't named, such as most elements' outer s, or in no orbital, as between the atoms. Most metals' empty p shells aren't projected on, so their neighbours' counts and shares take in part of that weight.", "These states are calculated without spin–orbit coupling, which would split Hf 5d and In 5p."], "structure": {"cell": {"a": 4.397, "c": 21.942}, "sites": [["Hf", "1a", 0, 0, 0], ["Hf", "2e", 0, 0.5, 0.5], ["Hf", "2g", 0, 0, 0.1977], ["Hf", "2g", 0, 0, 0.3993], ["Hf", "4i", 0, 0.5, 0.0962], ["Hf", "4i", 0, 0.5, 0.2983], ["In", "2h", 0.5, 0.5, 0.1976], ["In", "2h", 0.5, 0.5, 0.3992], ["Al", "1c", 0.5, 0.5, 0]], "relaxed_in": "r²SCAN", "starting_structure": "a calculated one from the Alexandria database"}, "values": {"filled_shells": {"Hf 5d": {"electrons_per_atom": 3.1, "centre_eV": -1.64, "lower_mark_eV": -4.3, "upper_mark_eV": -0.3}, "In 5s": {"electrons_per_atom": 1.0, "centre_eV": -6.6, "lower_mark_eV": -7.9, "upper_mark_eV": -4.1}, "In 5p": {"electrons_per_atom": 2.5, "centre_eV": -2.78, "lower_mark_eV": -5.2, "upper_mark_eV": -1.2}, "Al 3p": {"electrons_per_atom": 2.4, "centre_eV": -2.63, "lower_mark_eV": -4.9, "upper_mark_eV": -1.0}}, "states_at_the_fermi_level_per_eV_per_atom": 0.72, "mean_states_per_eV_per_atom_in_ranges_from_the_fermi_level": {"−1.5 to 0 eV": 0.85, "−0.3 to 0 eV": 0.86, "0 to 0.3 eV": 0.6, "0 to 1.5 eV": 0.83}, "shares_at_the_fermi_level_percent": {"Hf 5d": 81, "In 5p": 6, "Al 3p": 2, "the rest": 10}, "states_at_the_fermi_level_per_eV_per_atom_of_its_element": {"Hf 5d": 0.78, "In 5s": 0.017, "In 5p": 0.22, "Al 3p": 0.22}}, "ground_state": {"method": "r²SCAN", "program": "our DFT code", "energy_above_hull_meV_per_atom": 5, "magnetic_order": "none"}, "notes_on_the_results": {"notes": ["Within 1.5 eV of the Fermi level the density of states, per eV and atom and averaged over about 0.1 eV, is highest (1.40) at +0.70 eV. It stays above half of that from +0.33 to +1.13 eV. Within 1.5 eV of the Fermi level it is lowest (0.16) at the upper end of that range."]}, "run_times": {"this_property": ["Our DFT code, r²SCAN single point with density of states (20 atoms, 192 k-points, 675-point k-mesh for the density of states): 2.1 min on 16 vCPUs (Intel Xeon)."]}}